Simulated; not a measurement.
{"formula": "SnO2", "space_group": "P4_2/mnm", "property": "relaxed structure and ground state", "method": {"name": "PBE", "program": "VASP 6.6.1", "in_general": "The crystal is relaxed with density functional theory in VASP, a plane-wave PAW code, using PBE, a GGA functional, with spin. DFT starts from a learned potential's guess (PET-MAD or PET-OMat) where that lies near the starting structure, and from the starting structure too where the guess goes far. A few collinear magnetic orders are tried wherever a moment survives, and the relaxation keeps the starting symmetry unless such an order lowers it. All this is at 0 K, for perfectly ordered crystals, without zero-point energy, spin–orbit coupling, a Hubbard U or long-range dispersion forces. VASP gives the energies, forces and stresses, and our own optimiser moves the atoms and the cell, with the stress corrected for the finite cutoff."}, "values": {"volume_Å3_per_atom": 12.58, "density_g_per_cm3": 6.63, "formation_energy_eV_per_atom": -1.615, "band_gap_eV": 0.67, "least_direct_gap_eV": 0.67, "magnetic_order": "none"}, "structure": {"cell": {"a": 4.828, "c": 3.238}, "sites": [["Sn", "2a", 0, 0, 0], ["O", "4f", 0.3066, 0.3066, 0]], "relaxed_in": "PBE", "starting_structure": "a measured one from the Crystallography Open Database", "before_relaxation": {"space_group": "P4_2/mnm", "cell": {"a": 4.737, "c": 3.186}, "sites": [["Sn", "2a", 0, 0, 0], ["O", "4f", 0.3056, 0.3056, 0]]}}, "measured": ["Measured at an unlisted temperature: a = 4.737 Å and c = 3.186 Å (Bolzan et al., Acta Crystallographica B, 1997; COD 2101853). The relaxed volume is 5.6% larger. In the measured cell, the relaxed fractional coordinates put every atom within 0.01 Å of its measured place."], "notes_on_the_results": {"notes": ["Relaxed SnO₂: space group P4_2/mnm, 6 atoms in the primitive cell, 12.58 Å³ per atom, 6.63 g/cm³", "Neighbours: Sn has 6 O at 2.09 Å [SnO₆ octahedron, angles 78 to 102°]. O has 3 Sn at 2.09 Å. The shortest Sn–Sn distance is 3.24 Å.", "Formation energy: −1.615 eV per atom, from grey Sn (space group Fd-3m) and O₂ molecules.", "Magnetism: no moments survive from a start with parallel spins.", "Band gap (PBE): 0.67 eV, direct, at Γ."]}, "run_times": {"this_calculation": ["VASP, PBE single point, 2 runs (6 atoms): 16 s (72 k-points, spin-polarised, light settings) and 18 s (250 k-points) on 16 vCPUs (AMD EPYC).", "The learned potential PET-OMat, finite-difference Hessian to precondition DFT's relaxation, 2 runs (6 atoms): 8 s each on 4 vCPUs (AMD EPYC).", "VASP, PBE relaxation, 2 runs (6 atoms): 14 s (175 k-points, 2 steps) and 21 s (72 k-points, 3 steps) on 16 vCPUs (AMD EPYC).", "VASP, PBE single point with band energies (6 atoms, 250 k-points, bands at 166 k-points): 38 s on 16 vCPUs (AMD EPYC).", "Together these used 30 vCPU-minutes."]}}